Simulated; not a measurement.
{"fragment": "SiF2I", "formula": "SiF2I", "face": "PtSi(011)", "about": "Part of a network of reactions for the thermal atomic layer deposition of PtSi on itself. The slab was cut from the crystal at rev-vdW-DF2's lattice (a = 5.657, b = 3.626, c = 5.967 Å), and is 8.2 Å thick, with its lowest 50% of atoms held and Si outermost. In rev-vdW-DF2 it had the lowest surface energy of 37 endings of 9 low-index faces that aren't polar, each in its smallest cell, at chemical potentials midway between those of the film's equilibria with its two neighbouring solids. In rev-vdW-DF2's tests of this slab with Cl, CO and an adatom, a finer k-mesh than the energies' moved an energy of adsorption by up to 0.02 eV (1.4%), and more held layers by 0.11 eV (9.7%), where the percentages are of those energies' mean size.", "method": "Plane-wave PAW DFT. rev-vdW-DF2 made the structures and vibrations, from starts that learned potentials proposed, and r²SCAN+rVV10, optB88-vdW and RPBE are single points on those structures. optB88-vdW is close kin to rev-vdW-DF2, so their agreement shows little, and RPBE has no dispersion, so it binds large fragments too weakly. A star marks what is adsorbed. Each fragment is alone in its cell on a clean face, where a film that grows is crowded and rough. Energies are electronic, with no zero-point energy unless they say so. The slab is Pt48Si48, with its lowest 48 atoms held, in a cell of 1.58 nm² by 25 Å, with a dipole correction. Its k-mesh is 2×2 shifted for structures and 2×2 shifted for energies, which are extrapolated from a Gaussian smearing of 0.2 eV. Each energy had a search for lower electronic states. rev-vdW-DF2's also tested for a magnet, and the other methods have spin only where it found one. Free molecules and solids were relaxed in rev-vdW-DF2 too, in cells and meshes of their own, and each method has one cutoff for them and the slab. Atoms count as bonded within 1.22 times the sum of their covalent radii plus 0.1 Å, and hollows of different stacking aren't told apart. Wavenumbers are with the slab held still, so by the reduced mass the stretch of a bond to one of its atoms is too low, by up to about half where that atom is much the lighter.", "search": "The learned potential PET-MAD relaxed 112 starts, which were made by docking it at random sites. It then tried 64 changes to the lowest. Another learned potential relaxed 144 more starts. DFT relaxed 5 of the proposed structures.", "known_errors": ["Against 9 binding energies of H, O and small molecules on Ru, Rh and Ir, derived from measurements, the mean absolute error was 0.33 eV (29% of the mean size) in rev-vdW-DF2, 0.49 (43%) in r²SCAN+rVV10, 0.33 (29%) in optB88-vdW and 0.29 (25%) in RPBE. In rev-vdW-DF2, all of them were too strong. RPBE's error is mostly that of NH₃ and two alkanes, which it binds too weakly or not at all. In rev-vdW-DF2, 7 differences between them of over 0.2 eV (0.61 on average) were 25% off, and 100% had the right sign. So rev-vdW-DF2 missed our pass mark (0.2 eV and 25%, with differences under 50% off and 85% right in sign). Trends between faces are barely tested. No measured case had a halogen, a precursor or a large ligand, or was on Mo or a compound.", "A random 75 early fragments were searched again, about three times as hard and from another seed. In rev-vdW-DF2 that found a state over 0.1 eV lower (3% of a mean formation energy) in 6 of them, by at most 0.8 eV. The larger ones among them had had about 50 to 65 starts on PET-MAD, where later ones have 112."], "first_starts_that_became_something_else_on_PET-MAD": {"SiF2* + I*": 11, "SiFI* + F*": 3, "SiF* + F* + I*": 2}, "formation_energy_eV": {"reaction": "2 HF(g) + SiH4(g) + HI(g) → SiF2I* + 3.5 H2(g)", "rev-vdW-DF2": -4.16, "r²SCAN+rVV10": -4.5, "optB88-vdW": -4.33, "RPBE": -3.36, "range": "1.14 eV, 28% of their mean size (0.34 eV without RPBE)", "signs": "agree"}, "in_rev-vdW-DF2": {"bonded": "Si to 1 Si", "bonds_to_the_slab_Å": {"Si2–Si(s)": [2.34]}, "own_bonds_Å": {"F1–Si2": 1.6, "Si2–F3": 1.6, "Si2–I4": 2.47}, "bader_charge_e": -0.17, "bader_charges_e": {"F1": -0.86, "Si2": 2.0, "F3": -0.85, "I4": -0.47}, "work_function_eV": {"clean": 5.07, "with_it": 5.18}, "largest_move_of_a_slab_atom_Å": 0.09, "wavenumbers_cm-1": "10 17 29 59 140 155 177 195 341 417 816 885", "poses_and_their_eV_above_it_on_the_structures_mesh": [["Si to 1 Si", 0.0], ["Si to 1 Si", 0.03], ["Si to 1 Pt; I to 1 Si", 0.03]], "structure_Å": "F1 0.00 0.00 2.39; Si2 1.40 -0.75 2.17; F3 2.49 0.10 2.96; I4 1.24 -2.95 3.27; Si(s) 1.95 -0.97 -0.09"}, "run_times": ["a search for a fragment's poses with the learned potential PET-MAD (100 atoms): 496 s on 16 vCPUs (Intel Xeon).", "relaxations with a learned potential, and not DFT (100 atoms): 12 s on one shared H100.", "rev-vdW-DF2 relaxation of a slab, 6 runs (96 to 100 atoms): 43 to 482 s each on 16 vCPUs (AMD EPYC, Intel Xeon).", "rev-vdW-DF2 single point on a slab, with a search for lower electronic states, 3 runs (96 to 100 atoms): 25 to 295 s each on 16 vCPUs (AMD EPYC).", "r²SCAN+rVV10 single point on a slab, with a search for lower electronic states, 2 runs (96 to 100 atoms): 137 to 325 s each on 16 vCPUs (AMD EPYC, Intel Xeon).", "optB88-vdW single point on a slab, with a search for lower electronic states, 2 runs (96 to 100 atoms): 42 to 72 s each on 16 vCPUs (AMD EPYC, Intel Xeon).", "RPBE single point on a slab, with a search for lower electronic states, 2 runs (96 to 100 atoms): 25 to 158 s each on 16 vCPUs (AMD EPYC, Intel Xeon).", "rev-vdW-DF2 force constants of an adsorbate by finite differences in the DFT code (100 atoms): 473 s on 16 vCPUs (AMD EPYC)."]}